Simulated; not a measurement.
{"material": "amorphous Si₀.₆Hf₀.₄O₁.₄₅N₀.₃₆ on monolayer WS₂", "family": "amorphous insulators on monolayer channels", "design": {"channel": "WS2", "host": "Si", "guest": "Hf", "share": 0.4, "nitrogen": 0.2}, "what": "one cell of amorphous Si₀.₆Hf₀.₄O₁.₄₅N₀.₃₆", "formula": "Hf16N14O59Si24", "method": "Quenched from the melt with the learned potential PET-MAD, which also gave the vibrations, and relaxed with its cell in r²SCAN (our DFT code). The gap with vibrations is from one snapshot, so its difference from the gap at rest is noisy. A gap is at Γ. It passes over one filled level for every 20 anions, and up to as many empty ones that are spread over fewer than ten atoms. The optical permittivity is from r²SCAN in VASP.", "check_against_measurements": {"summary": "This method failed its check, against 20 barriers for holes by photoemission on MoS₂ and WS₂ of one or more layers. A change of insulator was 1.31 eV off (root mean square), where 0.5 was allowed and predicting no change gives 1.28. The values were 1.0 eV off, and the worst, one each of TiO₂ and ZnO, 2.5 eV. Three changes of channel on silica were 0.95 eV off, against 0.57. Six conduction edges by internal photoemission were from 0.4 eV too low to 1.4 eV too high. These figures are from before hydrogen was tethered to the anions in the melt. The channel's gap, which the barrier for electrons subtracts, is unchecked, as are the density, the permittivity and the bonds.", "properties": {}}, "caveats": ["By our own rule, a cell is partly crystallised if its cations' strongest Bragg peak is over half a perfect crystal's. Glassy ones have 0.15 to 0.4 of it, and some lie between.", "The hybrid's gaps of these glasses can miss those of real films by about 2 eV either way. Silica's is 9.9 eV against a measured 8.9 (Afanas'ev and Stesmans, 2000)."], "quench_ps": 13.8, "partly_crystallised": false, "density_g_cm3": 5.273, "optical_permittivity_zz": 3.311, "gap_ev": {"r2scan": 4.516, "hse06": 5.546, "dielectric_dependent_pbe0": 6.783, "dielectric_dependent_pbe0_with_vibrations": 6.236}, "cations": {"Hf": {"anions_around": 6.125, "median_bond_angstrom": 2.126}, "Si": {"anions_around": 4.042, "median_bond_angstrom": 1.662}}, "largest_force_left_ev_angstrom": 0.048, "structure_from_learned_potential": {"lattice_angstrom": [[11.388, 0.0, 0.0], [0.0, 11.388, 0.0], [0.0, 0.0, 11.388]], "sites_fractional": [["O", 0.2339, 0.3109, 0.889], ["O", 0.7373, 0.7631, 0.4056], ["O", 0.7191, 0.6359, 0.2013], ["Si", 0.7617, 0.3061, 0.3362], ["O", 0.0443, 0.0598, 0.9393], ["Si", 0.1649, 0.2846, 0.7531], ["Si", 0.3124, 0.5242, 0.1749], ["O", 0.2293, 0.5548, 0.5343], ["Si", 0.5188, 0.3728, 0.2407], ["O", 0.0904, 0.6384, 0.7781], ["O", 0.3093, 0.6477, 0.1058], ["O", 0.6678, 0.5343, 0.7548], ["N", 0.7893, 0.1699, 0.3927], ["N", 0.2416, 0.0207, 0.796], ["O", 0.8919, 0.5751, 0.813], ["Si", 0.4071, 0.7894, 0.3326], ["Hf", 0.2446, 0.376, 0.5382], ["Si", 0.464, 0.994, 0.5003], ["O", 0.0601, 0.2707, 0.2263], ["Si", 0.2924, 0.2656, 0.0238], ["O", 0.378, 0.8613, 0.2081], ["Hf", 0.3955, 0.9087, 0.8031], ["Hf", 0.0441, 0.1146, 0.1086], ["Si", 0.9882, 0.6848, 0.1361], ["O", 0.9195, 0.4642, 0.6106], ["N", 0.0745, 0.4768, 0.9644], ["O", 0.1777, 0.4196, 0.7055], ["O", 0.604, 0.7043, 0.6155], ["Hf", 0.1395, 0.6792, 0.3976], ["O", 0.5532, 0.2963, 0.8111], ["N", 0.6176, 0.3499, 0.354], ["O", 0.7992, 0.312, 0.1996], ["Hf", 0.0736, 0.431, 0.1472], ["O", 0.8474, 0.4026, 0.3974], ["N", 0.9192, 0.0094, 0.2247], ["O", 0.9217, 0.2335, 0.0267], ["Si", 0.2506, 0.0684, 0.6543], ["O", 0.6249, 0.9402, 0.0082], ["Hf", 0.8992, 0.1736, 0.8672], ["N", 0.748, 0.5143, 0.9893], ["O", 0.564, 0.8635, 0.7812], ["Hf", 0.275, 0.6156, 0.705], ["N", 0.1069, 0.74, 0.2078], ["O", 0.7736, 0.7554, 0.0085], ["O", 0.3871, 0.0153, 0.6231], ["Si", 0.9563, 0.4417, 0.4756], ["Si", 0.0978, 0.2447, 0.3666], ["Hf", 0.7319, 0.1006, 0.5597], ["Hf", 0.2355, 0.8134, 0.0908], ["N", 0.6519, 0.2717, 0.5923], ["O", 0.1529, 0.8578, 0.945], ["O", 0.1058, 0.7428, 0.5672], ["Si", 0.1178, 0.9621, 0.8535], ["O", 0.5928, 0.4923, 0.5387], ["Si", 0.5672, 0.3587, 0.4986], ["Si", 0.5309, 0.196, 0.9108], ["O", 0.4253, 0.0945, 0.4075], ["N", 0.2395, 0.2166, 0.6475], ["O", 0.9087, 0.7996, 0.1796], ["O", 0.9956, 0.69, 0.9939], ["O", 0.8253, 0.0115, 0.936], ["O", 0.6535, 0.1872, 0.9832], ["O", 0.7418, 0.1492, 0.7534], ["O", 0.0255, 0.9269, 0.7498], ["Si", 0.3845, 0.2257, 0.3798], ["Hf", 0.7338, 0.3364, 0.0438], ["O", 0.9956, 0.5799, 0.4453], ["O", 0.5116, 0.0733, 0.8416], ["O", 0.4304, 0.4884, 0.2439], ["O", 0.0488, 0.8537, 0.3847], ["O", 0.2912, 0.5532, 0.8715], ["Si", 0.0144, 0.5935, 0.8918], ["O", 0.0314, 0.1234, 0.3887], ["Hf", 0.9763, 0.6283, 0.6345], ["O", 0.5649, 0.6736, 0.0369], ["Si", 0.5717, 0.5728, 0.6531], ["O", 0.1892, 0.5126, 0.2551], ["O", 0.4252, 0.2617, 0.2474], ["Si", 0.7028, 0.6386, 0.0559], ["O", 0.16, 0.0032, 0.5656], ["O", 0.4177, 0.8723, 0.4443], ["O", 0.8786, 0.9903, 0.4842], ["O", 0.5281, 0.7223, 0.2971], ["Si", 0.8973, 0.0734, 0.3625], ["O", 0.2085, 0.1727, 0.0821], ["N", 0.608, 0.9848, 0.5213], ["Hf", 0.7081, 0.8269, 0.5675], ["N", 0.2701, 0.4096, 0.0738], ["Si", 0.6791, 0.2845, 0.7396], ["O", 0.0345, 0.2382, 0.7811], ["O", 0.7681, 0.9537, 0.6826], ["O", 0.4211, 0.2235, 0.9948], ["O", 0.3208, 0.7771, 0.7246], ["O", 0.2397, 0.2306, 0.3808], ["Si", 0.671, 0.7404, 0.2868], ["Hf", 0.5167, 0.8285, 0.0865], ["Si", 0.0242, 0.8809, 0.2443], ["Hf", 0.0202, 0.9021, 0.5739], ["O", 0.9569, 0.5526, 0.1761], ["Hf", 0.7897, 0.9122, 0.082], ["O", 0.3056, 0.6991, 0.359], ["N", 0.4183, 0.3291, 0.4825], ["O", 0.3834, 0.8636, 0.9781], ["O", 0.1264, 0.9566, 0.1656], ["O", 0.437, 0.5554, 0.6891], ["O", 0.8773, 0.7646, 0.6075], ["Si", 0.219, 0.4569, 0.936], ["Hf", 0.6717, 0.9856, 0.8325], ["O", 0.5824, 0.3767, 0.1162], ["N", 0.7871, 0.3451, 0.8315], ["Si", 0.7717, 0.4949, 0.8438], ["N", 0.0765, 0.3571, 0.4563], ["O", 0.6653, 0.8625, 0.2063]]}, "structure_after_r2scan": {"lattice_angstrom": [[11.403, 0.149, -0.113], [0.149, 11.519, 0.108], [-0.113, 0.108, 11.2]], "sites_fractional": [["O", 0.2292, 0.3084, 0.8894], ["O", 0.728, 0.7668, 0.4212], ["O", 0.7226, 0.6361, 0.2125], ["Si", 0.7632, 0.3098, 0.3358], ["O", 0.0509, 0.0606, 0.9407], ["Si", 0.1601, 0.2827, 0.7506], ["Si", 0.3144, 0.5229, 0.171], ["O", 0.2277, 0.5514, 0.5286], ["Si", 0.519, 0.3707, 0.2343], ["O", 0.0842, 0.6371, 0.7793], ["O", 0.3091, 0.6467, 0.1022], ["O", 0.6602, 0.5338, 0.7555], ["N", 0.7958, 0.1744, 0.3924], ["N", 0.2457, 0.0154, 0.7954], ["O", 0.8851, 0.5755, 0.8145], ["Si", 0.409, 0.7915, 0.3362], ["Hf", 0.2438, 0.3746, 0.5359], ["Si", 0.466, 0.9987, 0.4973], ["O", 0.0588, 0.2749, 0.2213], ["Si", 0.2935, 0.2643, 0.0282], ["O", 0.3771, 0.8627, 0.2086], ["Hf", 0.402, 0.9061, 0.7976], ["Hf", 0.0484, 0.1142, 0.1122], ["Si", 0.991, 0.688, 0.1374], ["O", 0.9168, 0.4667, 0.6108], ["N", 0.0718, 0.4764, 0.9652], ["O", 0.1715, 0.4164, 0.7014], ["O", 0.5923, 0.7011, 0.6111], ["Hf", 0.1428, 0.6751, 0.4012], ["O", 0.5512, 0.2941, 0.8083], ["N", 0.6168, 0.3473, 0.3506], ["O", 0.8022, 0.3175, 0.1983], ["Hf", 0.0763, 0.4358, 0.1504], ["O", 0.8408, 0.4096, 0.3979], ["N", 0.9211, 0.0079, 0.2257], ["O", 0.9172, 0.2229, 0.0271], ["Si", 0.2488, 0.0671, 0.6518], ["O", 0.626, 0.9324, 0.004], ["Hf", 0.9021, 0.1655, 0.8662], ["N", 0.7484, 0.5124, 0.9945], ["O", 0.5761, 0.8713, 0.7591], ["Hf", 0.2687, 0.6207, 0.701], ["N", 0.1103, 0.7401, 0.2089], ["O", 0.7769, 0.7507, 0.0163], ["O", 0.3865, 0.0165, 0.6193], ["Si", 0.9523, 0.447, 0.474], ["Si", 0.0958, 0.2487, 0.364], ["Hf", 0.7374, 0.1019, 0.5604], ["Hf", 0.2383, 0.8119, 0.0929], ["N", 0.655, 0.2723, 0.5904], ["O", 0.1536, 0.8553, 0.9453], ["O", 0.1078, 0.7358, 0.5755], ["Si", 0.1218, 0.9629, 0.8544], ["O", 0.5857, 0.4905, 0.5357], ["Si", 0.5659, 0.3584, 0.496], ["Si", 0.5295, 0.1932, 0.9091], ["O", 0.4208, 0.0955, 0.3994], ["N", 0.2357, 0.2142, 0.6457], ["O", 0.9115, 0.8004, 0.1848], ["O", 0.9958, 0.6928, 0.9927], ["O", 0.8292, 0.0054, 0.938], ["O", 0.654, 0.1804, 0.9824], ["O", 0.7434, 0.1509, 0.7557], ["O", 0.0252, 0.934, 0.7514], ["Si", 0.383, 0.2286, 0.3758], ["Hf", 0.733, 0.332, 0.04], ["O", 0.9926, 0.5833, 0.4442], ["O", 0.5109, 0.0726, 0.8391], ["O", 0.4353, 0.4892, 0.2401], ["O", 0.0523, 0.8496, 0.3891], ["O", 0.2864, 0.5478, 0.8664], ["Si", 0.0086, 0.5943, 0.8934], ["O", 0.0375, 0.1255, 0.3828], ["Hf", 0.9692, 0.6291, 0.6339], ["O", 0.5685, 0.6742, 0.04], ["Si", 0.5631, 0.5716, 0.6494], ["O", 0.1959, 0.5136, 0.2562], ["O", 0.4219, 0.2657, 0.2415], ["Si", 0.7065, 0.6364, 0.0634], ["O", 0.1584, 0.0005, 0.5645], ["O", 0.4289, 0.8748, 0.4455], ["O", 0.8879, 0.996, 0.4858], ["O", 0.528, 0.7228, 0.2953], ["Si", 0.9026, 0.0766, 0.3614], ["O", 0.2121, 0.172, 0.0876], ["N", 0.6105, 0.9935, 0.5216], ["Hf", 0.6951, 0.8304, 0.5863], ["N", 0.2718, 0.4086, 0.0727], ["Si", 0.6786, 0.2856, 0.7399], ["O", 0.0315, 0.2366, 0.7781], ["O", 0.7749, 0.9596, 0.6844], ["O", 0.4199, 0.2191, 0.9931], ["O", 0.3255, 0.7754, 0.7262], ["O", 0.2385, 0.2384, 0.3793], ["Si", 0.6717, 0.74, 0.2961], ["Hf", 0.5194, 0.8263, 0.0903], ["Si", 0.0274, 0.8801, 0.2463], ["Hf", 0.0217, 0.8993, 0.5762], ["O", 0.9606, 0.5574, 0.1792], ["Hf", 0.7898, 0.9082, 0.0859], ["O", 0.3074, 0.7071, 0.3691], ["N", 0.4183, 0.3266, 0.4804], ["O", 0.3884, 0.8609, 0.9739], ["O", 0.1283, 0.9542, 0.1682], ["O", 0.4286, 0.5541, 0.6835], ["O", 0.8725, 0.7681, 0.614], ["Si", 0.2148, 0.4533, 0.9316], ["Hf", 0.6749, 0.9908, 0.8332], ["O", 0.5794, 0.3694, 0.1075], ["N", 0.7833, 0.3461, 0.834], ["Si", 0.7674, 0.495, 0.8456], ["N", 0.0724, 0.3606, 0.4517], ["O", 0.6675, 0.8611, 0.2115]]}, "run_times": ["r²SCAN and HSE06 on the channel in our DFT code, 2 runs (3 to 12 atoms): 22 to 28 s each on 16 vCPUs (AMD EPYC, Intel Xeon).", "melt, quench and vibrations of the glass with PET-MAD, 6 runs (113 atoms): 1,573 to 2,464 s each on 4 vCPUs (AMD EPYC, Intel Xeon).", "r²SCAN relaxation of the glass in our DFT code, 6 runs (113 atoms): 252 to 396 s each on 16 vCPUs (AMD EPYC).", "levels of the glass in our DFT code, once with HSE06 and twice with dielectric-dependent PBE0, 6 runs (113 atoms): 564 to 727 s each on 16 vCPUs (AMD EPYC, Intel Xeon).", "melt and quench of the film with PET-MAD, 16 runs (133 atoms): 2,089 to 2,672 s each on 4 vCPUs (AMD EPYC).", "relaxation of the sheet on the film with PET-MAD and D3, 16 runs (169 atoms): 329 to 897 s each on 4 vCPUs (AMD EPYC).", "r²SCAN+rVV10 relaxation of the stack in our DFT code, 16 runs (169 atoms): 70 to 171 s each on 16 vCPUs (AMD EPYC, Intel Xeon)."]}